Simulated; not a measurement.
{"series": "Sb through openings in monolayer 1H-WSe₂", "what_changes": "the opening", "about": "These values are gathered from the members' own records, and the series may have further members that aren't given here. A pair of members is compared in the methods that have both. The methods disagree on it if two put it in opposite orders, each by more than any stated margin, and it's otherwise too close to tell if one is within that margin. Signs are counted likewise. A percentage is null where the mean size is within the margin. Agreement between methods doesn't show that they're right.", "quantities": [{"quantity": "the barrier for one neutral atom to pass through, from where it lands on the upper face (0 where it falls into the opening; a low one can hide a deep trap, as it leaves out the energy to get away), in eV", "methods_and_checks": ["Plane-wave PAW DFT in our DFT code, on a neutral, free-standing sheet. r²SCAN+rVV10 (in TaS₂ and NbS₂, rev-vdW-DF2) relaxed the minima and paths, which the learned potential PET-MAD-S 1.6 proposed, and the other functionals are single points at its structures. The barriers are unchecked, as we found no measured one for a metal's passage through a known opening. Against related measurements, mostly on supported sheets or bulk crystals, r²SCAN+rVV10 missed two of our marks. Taking a top under the free atom's energy plus 0.3 eV as passable, it gave 4 of 5 reported outcomes (3 of them inferred with DFT's help), but not the only one that was blocked, Au at bilayer silica. For K on graphene it gave a binding 46% (0.46 eV) stronger, and a height just over 7% lower, than those on graphite, against marks of 25% and 7%. It met our marks on 6 bond lengths in graphene's holes (1.2% off on average; 4 are EXAFS fits of N-doped carbon powders) and on adatoms' sites and magnetism (5 of 6 right, but not Co's site). The search can miss a lower path or minimum. A second one, with other random starts and twice the effort, moved 5 of 58 random cases' barriers by over 0.1 eV: one down by 0.4 eV (53%), and four up by 8 to 14%. Another learned potential led DFT to a barrier over 0.1 eV lower in 2 of 27 (by 4 to 5%), and to such a deeper minimum in 1 of 28 (by 7% of its binding). Cells about twice as large moved 10 barriers by 0.05 eV on average (1.5% of their mean, but 45% of the smallest), and their binding energies by up to 7%, though the cases that depend most on the k-mesh weren't among them. In 4 cases VASP, on the same structures, differed by up to 0.02 eV in the barrier (at most 8%) and up to 0.13 eV in the binding energy (29% of that one)."], "members": [{"member": "O in place of one Se of the upper face", "note": "In r²SCAN+rVV10 the cell's moment is 3 μB at the upper landing and 1 at the top, so the barrier assumes that the spin changes freely on the way.", "r²SCAN+rVV10": 5.31, "HSE06+rVV10": 4.91, "rev-vdW-DF2": 5.04, "RPBE": 5.49}, {"member": "no defect", "note": "In r²SCAN+rVV10 the cell's moment is 3 μB at the upper landing and 1 at the top, so the barrier assumes that the spin changes freely on the way.", "r²SCAN+rVV10": 5.52, "HSE06+rVV10": 5.16, "rev-vdW-DF2": 5.13, "RPBE": 5.74}, {"member": "one Se vacancy in the upper face", "r²SCAN+rVV10": 6.31, "HSE06+rVV10": 6.46, "rev-vdW-DF2": 6.27, "RPBE": 6.29}, {"member": "one W vacancy", "note": "A trap lies on the path, out of which the atom has to climb about 2.6 eV in r²SCAN+rVV10, more than the barrier from above. On the way from below the atom meets a trap, out of which it has to climb about 2.6 eV in r²SCAN+rVV10, more than the barrier from that side. In r²SCAN+rVV10 the cell's moment is 3 μB at the upper landing and 1 at the top, so the barrier assumes that the spin changes freely on the way. In r²SCAN+rVV10 the opening holds the atom 3.4 eV more tightly than the perfect sheet does, so getting away costs more than passing.", "r²SCAN+rVV10": 1.21, "HSE06+rVV10": 1.13, "rev-vdW-DF2": 1.15, "RPBE": 1.3}, {"member": "two Se vacancies, one in each face and as close as they can be", "r²SCAN+rVV10": 2.57, "HSE06+rVV10": 2.45, "rev-vdW-DF2": 2.68, "RPBE": 2.84}, {"member": "two neighbouring Se vacancies in the upper face", "r²SCAN+rVV10": 5.63, "HSE06+rVV10": 5.74, "rev-vdW-DF2": 5.63, "RPBE": 5.58}, {"member": "a vacancy of one W and three of its Se neighbours (cut from the upper face)", "note": "In r²SCAN+rVV10 the opening holds the atom 2.5 eV more tightly than the perfect sheet does, so getting away costs more than passing.", "r²SCAN+rVV10": 1.2, "HSE06+rVV10": 1.27, "rev-vdW-DF2": 1.14, "RPBE": 1.01}, {"member": "two neighbouring empty Se columns", "note": "In r²SCAN+rVV10 the opening holds the atom 3.0 eV more tightly than the perfect sheet does, so getting away costs more than passing.", "r²SCAN+rVV10": 1.61, "HSE06+rVV10": 1.25, "rev-vdW-DF2": 1.85, "RPBE": 2.11}, {"member": "a vacancy of one W and all its six Se neighbours", "note": "From above the atom relaxes as far as it does from below, so no barrier was found on the way in. What holds it back is the depth of its minimum. In r²SCAN+rVV10 the opening holds the atom 6.1 eV more tightly than the perfect sheet does, so getting away costs more than passing. ", "r²SCAN+rVV10": 0.0}], "agreement": {"margin": 0.1, "all methods": {"on_each_member's_sign": {"agree": 8, "disagree": 0}, "on_each_pair's_order": {"agree": 23, "disagree": 2, "too_close_to_tell": 3}}, "HSE06+rVV10 against r²SCAN+rVV10": {"on_each_member's_sign": {"agree": 8, "disagree": 0}, "on_each_pair's_order": {"agree": 26, "disagree": 0, "too_close_to_tell": 2}, "mean_difference": -0.124, "mean_absolute_difference_as_percent_of_the_mean_size": 5.6, "mean_absolute_difference_in_changes_between_members_as_percent_of_their_mean_size": 10.4}, "rev-vdW-DF2 against r²SCAN+rVV10": {"on_each_member's_sign": {"agree": 8, "disagree": 0}, "on_each_pair's_order": {"agree": 26, "disagree": 0, "too_close_to_tell": 2}, "mean_difference": -0.0587, "mean_absolute_difference_as_percent_of_the_mean_size": 4.0, "mean_absolute_difference_in_changes_between_members_as_percent_of_their_mean_size": 9.0}, "RPBE against r²SCAN+rVV10": {"on_each_member's_sign": {"agree": 8, "disagree": 0}, "on_each_pair's_order": {"agree": 25, "disagree": 1, "too_close_to_tell": 2}, "mean_difference": 0.125, "mean_absolute_difference_as_percent_of_the_mean_size": 5.2, "mean_absolute_difference_in_changes_between_members_as_percent_of_their_mean_size": 10.0}}}, {"quantity": "the atom's binding energy in the deepest minimum that was found at the opening with the sheet's atoms in their places, from the free atom (positive where it binds), in eV", "methods_and_checks": ["Plane-wave PAW DFT in our DFT code, on a neutral, free-standing sheet. r²SCAN+rVV10 (in TaS₂ and NbS₂, rev-vdW-DF2) relaxed the minima and paths, which the learned potential PET-MAD-S 1.6 proposed, and the other functionals are single points at its structures. The barriers are unchecked, as we found no measured one for a metal's passage through a known opening. Against related measurements, mostly on supported sheets or bulk crystals, r²SCAN+rVV10 missed two of our marks. Taking a top under the free atom's energy plus 0.3 eV as passable, it gave 4 of 5 reported outcomes (3 of them inferred with DFT's help), but not the only one that was blocked, Au at bilayer silica. For K on graphene it gave a binding 46% (0.46 eV) stronger, and a height just over 7% lower, than those on graphite, against marks of 25% and 7%. It met our marks on 6 bond lengths in graphene's holes (1.2% off on average; 4 are EXAFS fits of N-doped carbon powders) and on adatoms' sites and magnetism (5 of 6 right, but not Co's site). The search can miss a lower path or minimum. A second one, with other random starts and twice the effort, moved 5 of 58 random cases' barriers by over 0.1 eV: one down by 0.4 eV (53%), and four up by 8 to 14%. Another learned potential led DFT to a barrier over 0.1 eV lower in 2 of 27 (by 4 to 5%), and to such a deeper minimum in 1 of 28 (by 7% of its binding). Cells about twice as large moved 10 barriers by 0.05 eV on average (1.5% of their mean, but 45% of the smallest), and their binding energies by up to 7%, though the cases that depend most on the k-mesh weren't among them. In 4 cases VASP, on the same structures, differed by up to 0.02 eV in the barrier (at most 8%) and up to 0.13 eV in the binding energy (29% of that one)."], "members": [{"member": "O in place of one Se of the upper face", "r²SCAN+rVV10": 0.39, "HSE06+rVV10": 0.45, "rev-vdW-DF2": 0.43, "RPBE": -0.12}, {"member": "no defect", "r²SCAN+rVV10": 0.25, "HSE06+rVV10": 0.31, "rev-vdW-DF2": 0.3, "RPBE": -0.08}, {"member": "one Se vacancy in the upper face", "r²SCAN+rVV10": 3.3, "HSE06+rVV10": 3.75, "rev-vdW-DF2": 3.36, "RPBE": 2.35}, {"member": "one W vacancy", "r²SCAN+rVV10": 3.65, "HSE06+rVV10": 4.5, "rev-vdW-DF2": 3.58, "RPBE": 2.57}, {"member": "two Se vacancies, one in each face and as close as they can be", "r²SCAN+rVV10": 2.75, "HSE06+rVV10": 3.18, "rev-vdW-DF2": 2.84, "RPBE": 1.89}, {"member": "two neighbouring Se vacancies in the upper face", "r²SCAN+rVV10": 3.39, "HSE06+rVV10": 3.86, "rev-vdW-DF2": 3.44, "RPBE": 2.42}, {"member": "a vacancy of one W and three of its Se neighbours (cut from the upper face)", "r²SCAN+rVV10": 2.72, "HSE06+rVV10": 3.18, "rev-vdW-DF2": 2.85, "RPBE": 1.88}, {"member": "two neighbouring empty Se columns", "r²SCAN+rVV10": 3.23, "HSE06+rVV10": 3.69, "rev-vdW-DF2": 3.26, "RPBE": 2.29}, {"member": "a vacancy of one W and all its six Se neighbours", "r²SCAN+rVV10": 6.38, "HSE06+rVV10": 6.67, "rev-vdW-DF2": 6.44, "RPBE": 5.63}], "agreement": {"margin": 0.1, "all methods": {"on_each_member's_sign": {"agree": 7, "disagree": 1, "too_close_to_tell": 1}, "on_each_pair's_order": {"agree": 32, "disagree": 0, "too_close_to_tell": 4}}, "HSE06+rVV10 against r²SCAN+rVV10": {"on_each_member's_sign": {"agree": 9, "disagree": 0}, "on_each_pair's_order": {"agree": 33, "disagree": 0, "too_close_to_tell": 3}, "mean_difference": 0.392, "mean_absolute_difference_as_percent_of_the_mean_size": 13.5, "mean_absolute_difference_in_changes_between_members_as_percent_of_their_mean_size": 13.2}, "rev-vdW-DF2 against r²SCAN+rVV10": {"on_each_member's_sign": {"agree": 9, "disagree": 0}, "on_each_pair's_order": {"agree": 33, "disagree": 0, "too_close_to_tell": 3}, "mean_difference": 0.0489, "mean_absolute_difference_as_percent_of_the_mean_size": 2.2, "mean_absolute_difference_in_changes_between_members_as_percent_of_their_mean_size": 2.8}, "RPBE against r²SCAN+rVV10": {"on_each_member's_sign": {"agree": 7, "disagree": 1, "too_close_to_tell": 1}, "on_each_pair's_order": {"agree": 32, "disagree": 0, "too_close_to_tell": 4}, "mean_difference": -0.803, "mean_absolute_difference_as_percent_of_the_mean_size": 27.7, "mean_absolute_difference_in_changes_between_members_as_percent_of_their_mean_size": 13.5}}}]}